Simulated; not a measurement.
{"formula": "P3N5", "space_group": "C2/c", "property": "spontaneous polarisation and its reversal", "method": {"name": "the symmetry of the structure as r²SCAN relaxed it, within 0.03 Å", "program": "dft", "known_error": "A shallow polar well can be lost in this method, as that of SbSI, a real ferroelectric, was in our tests."}, "notes": ["The remaining notes are on the crystal's structure and ground state.", "A measured crystal that otherwise matches it is reported with a distortion to a lower symmetry, which the calculated one lacks.", "The gap in r²SCAN is typically 20 to 30% too narrow, by our tests."], "values": {"spontaneous_polarisation_μC_per_cm2": 0}, "structure": {"cell": {"a": 8.132, "b": 5.862, "c": 9.183, "beta": 115.73}, "sites": [["P", "4e", 0, 0.4825, 0.25], ["P", "8f", 0.134, 0.2041, 0.0551], ["N", "4a", 0, 0, 0], ["N", "8f", 0.1315, 0.3612, 0.1914], ["N", "8f", 0.1448, 0.3554, 0.9001]], "relaxed_in": "r²SCAN", "starting_structure": "a measured one from the Crystallography Open Database"}, "ground_state": {"method": "r²SCAN", "program": "dft", "energy_above_hull_meV_per_atom": 0, "magnetic_order": "none"}, "notes_on_the_results": {"notes": ["The polar starting structure relaxes into one that isn't polar, and so has nothing to reverse.", "The remaining notes are on the crystal's structure and ground state.", "The crystal's relaxation began in space group Cc with 16 atoms in the primitive cell, and ended within 0.03 Å of the higher symmetry of space group C2/c."]}}